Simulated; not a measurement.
{"formula": "NaS2", "space_group": "I-42d", "property": "band gap", "method": {"name": "HSE06, without phonons or spin–orbit coupling, but for the values that name the coupling", "program": "dft", "known_error": "In our tests on 150 semiconductors to which it gave 1 to 4 eV, HSE06 missed the measured gap by 0.3 eV on average, and was up to about 1 eV too narrow in ionic ones."}, "notes": ["HSE06's band edges were sought on its k-mesh, at points where the ground state's bands lie at or near their edges, and where its own levels pointed to a narrower gap. So a place that symmetry doesn't fix is usually taken from those bands, and is only rough.", "Coordinates of k are in the reciprocal axes of the conventional cell."], "values": {"band_gap_eV": 3.09, "gap_type": "indirect", "valence_top_at": "near k = (0, 0, 0.5)", "conduction_bottom_at": "near k = (0.3, 0.3, 0)", "least_direct_gap_eV": 3.18, "least_direct_gap_at": "near k = (0.3, 0.3, 0)", "band_gap_with_spin_orbit_eV": 3.09}, "structure": {"cell": {"a": 9.622, "c": 11.714}, "sites": [["Na", "8c", 0, 0, 0.1747], ["Na", "8d", 0.2708, 0.25, 0.125], ["S", "16e", 0.0325, 0.2531, 0.2968], ["S", "16e", 0.1171, 0.6468, 0.6483]], "relaxed_in": "r²SCAN", "starting_structure": "a measured one from the Crystallography Open Database"}, "ground_state": {"method": "r²SCAN", "program": "dft", "energy_above_hull_meV_per_atom": 0, "band_gap_eV": 2.28, "magnetic_order": "none"}, "notes_on_the_results": {"notes": ["Spin–orbit coupling doesn't change the gap in r²SCAN on this structure, and so is taken not to change HSE06's."]}, "run_times": {"this_property": ["HSE06 single point with band energies (24 atoms, 16 k-points, bands at 6 k-points): 68 s on 16 vCPUs (AMD EPYC).", "r²SCAN+SOC single point with band energies (24 atoms, 16 k-points, with a search for the band edges over many further k-points): 78 s on 16 vCPUs (AMD EPYC).", "Together these used 39 vCPU-minutes.", "Of these, the runs added for a study of the band edges with spin–orbit coupling (methods run: r²SCAN+SOC) used 21 vCPU-minutes.", "A calculation may also rest on runs that weren't added for it."]}}